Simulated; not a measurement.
{"formula": "Sc3CrO6", "space_group": "R-3", "property": "relaxed structure and ground state", "method": {"name": "optB88-vdW", "program": "VASP 6.6.1", "in_general": "The crystal is relaxed with density functional theory in VASP, a plane-wave PAW code, using optB88-vdW, a nonlocal van der Waals functional, with spin. DFT starts from a learned potential's guess (PET-MAD or PET-OMat) where that lies near the starting structure, and from the starting structure too where the guess goes far. A few collinear magnetic orders are tried wherever a moment survives, and the relaxation keeps the starting symmetry unless such an order lowers it. All this is at 0 K, for perfectly ordered crystals, without zero-point energy, spin–orbit coupling or a Hubbard U. VASP gives the energies, forces and stresses, and our own optimiser moves the atoms and the cell, with the stress corrected for the finite cutoff.", "caveats": ["This functional's exchange is a GGA's, which makes a magnetic insulator's gap far too narrow, or closes it. In our test rev-vdW-DF2 gave NiCl₂ 1.0 eV, where HSE06 gave 4.2."]}, "notes": ["This functional's exchange is a GGA's, which makes a magnetic insulator's gap far too narrow, or closes it. In our test rev-vdW-DF2 gave NiCl₂ 1.0 eV, where HSE06 gave 4.2."], "structure": {"cell": {"a": 8.795, "c": 10.229}, "sites": [["Sc", "18f", 0.0429, 0.2673, 0.2045], ["Cr", "3a", 0, 0, 0], ["Cr", "3b", 0, 0, 0.5], ["O", "18f", 0.0242, 0.2083, 0.4006], ["O", "18f", 0.0274, 0.1868, 0.8786]], "relaxed_in": "optB88-vdW", "starting_structure": "a calculated one from the Alexandria database", "before_relaxation": {"space_group": "R-3", "cell": {"a": 8.86, "c": 10.345}, "sites": [["Sc", "18f", 0.0423, 0.267, 0.2058], ["Cr", "3a", 0, 0, 0], ["Cr", "3b", 0, 0, 0.5], ["O", "18f", 0.025, 0.2104, 0.4011], ["O", "18f", 0.0273, 0.1868, 0.8772]]}}, "values": {"volume_Å3_per_atom": 11.42, "density_g_per_cm3": 4.11, "formation_energy_eV_per_atom": -3.459, "band_gap_eV": 1.94, "least_direct_gap_eV": 1.94, "magnetic_order": "ferromagnetic", "net_spin_moment_μB_per_formula_unit": 3.0, "largest_atomic_spin_moment_μB": 2.39}, "notes_on_the_results": {"notes": ["Relaxed Sc₃CrO₆: space group R-3, 20 atoms in the primitive cell, 11.42 Å³ per atom, 4.11 g/cm³", "Neighbours: Sc has 6 O at 2.06 to 2.18 Å. Cr1 has 6 O at 1.98 Å [CrO₆ octahedron, angles 85 to 95°]. Cr2 has 6 O at 2.01 Å [CrO₆ octahedron, angles 83 to 97°]. O1 has 1 Cr at 2.01 Å and 3 Sc (1 at 2.06, 1 at 2.17 and 1 at 2.18 Å). O2 has 1 Cr at 1.98 Å and 3 Sc (2 at 2.10 and 1 at 2.14 Å). The shortest Sc–Cr distance is 3.03 Å and Sc–Sc 3.24 Å.", "Formation energy: −3.459 eV per atom, from hcp Sc (space group P6_3/mmc), antiferromagnetic bcc Cr (space group Im-3m) and O₂ molecules.", "Magnetism: undecided, since the lowest states are too close to rank with confidence. One has a net moment of 1.5 μB per formula unit, and the results here are for another, which is ferromagnetic, with a net moment of 3.00 μB per formula unit (μ₀M = 0.306 T). The moments within atomic spheres, whose radii are about 0.4 of each atom's shortest bond and so grow with it, are Cr1 2.32, Cr2 2.39 μB.", "No state is clearly lower than this one, of those found from eight collinear starts. On the structure relaxed from parallel spins, rougher runs with fewer k-points give the states these energies in meV per Cr, by the share of pairs that are opposed: half of Cr1–Cr2 at 5.11 Å, half at 5.36 Å and none of Cr2–Cr2 at 6.12 Å, −4.1; none of Cr1–Cr2 at 5.11 Å, 2/3 at 5.36 Å and 2/3 of Cr2–Cr2 at 6.12 Å, −3.9; all of Cr1–Cr2 at 5.11 Å, 1/3 at 5.36 Å and 2/3 of Cr2–Cr2 at 6.12 Å, −3.7; parallel, 0. With each relaxed and with the full k-points, the lowest of them lies 1.4 meV per Cr below this state, which is too little to count. The list leaves out further states, from −3.7 up.", "Band gap (optB88-vdW): 1.94 eV, direct, at the zone-boundary point k = (0.5, 0.5, 0). Both edges belong to the majority spin. Here k is in the reciprocal axes of the conventional cell."]}, "run_times": {"this_calculation": ["The learned potential PET-OMat, first guess at the structure, which DFT may not use (20 atoms): 12 s on 4 vCPUs (AMD EPYC).", "VASP, optB88-vdW single point, 15 runs: from 46 s (20 atoms, 20 k-points, spin-polarised, light settings) to 64 min (40 atoms, 48 k-points, spin-polarised) on 32 vCPUs, summing to 2.3 h.", "The learned potential PET-OMat, finite-difference Hessian to precondition DFT's relaxation (20 atoms): 10 s on 4 vCPUs (AMD EPYC).", "VASP, optB88-vdW relaxation (20 atoms, 3×3×3 k-mesh, spin-polarised, 3 steps): 3.6 min on 32 vCPUs (AMD EPYC).", "VASP, optB88-vdW single point with band energies (20 atoms, 108 k-points, bands at 115 k-points, spin-polarised): 8.7 min on 32 vCPUs (AMD EPYC).", "Together these used 79 vCPU-hours."]}}